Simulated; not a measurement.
{"formula": "AcGeRuO6", "space_group": "P-31c", "property": "magnetic ground state among collinear orders", "method": {"name": "r²SCAN", "program": "dft", "known_error": "On insulators without a U in our tests, it told rightly whether a magnet has a net moment or is an antiferromagnet in 124 of 135, missed measured ordered moments by 0.4 μB on average, and gave an order to 9 of 22 that really have none."}, "notes": ["The moments are spins alone, and a site's is that within a sphere whose radius is about 0.4 of its atom's shortest bond. That holds only a third to three quarters of a 4d or 5d ion's spin.", "The values with spin–orbit coupling rest on a further run, with no atom moved and the spins started along c. All the others leave it out.", "The magnetic orders were compared without spin–orbit coupling, which is strong on Ru, and can change which is lowest."], "caution": "Some of these results are doubtful; see the notes after them.", "structure": {"cell": {"a": 5.113, "c": 10.758}, "sites": [["Ac", "2b", 0, 0, 0], ["Ge", "2c", "1/3", "2/3", 0.25], ["Ru", "2d", "2/3", "1/3", 0.25], ["O", "12i", 0.0075, 0.3831, 0.1504]], "relaxed_in": "r²SCAN", "starting_structure": "a calculated one from the Alexandria database"}, "values": {"magnetic_order": "antiferromagnetic", "kind_of_order_is_decided_in_this_method": true, "net_moment_μB_per_formula_unit": 0.0, "site_moments_μB": {"Ru": [1.57, -1.57], "O": [0.11, -0.11]}, "with_spin_orbit": {"sizes_of_spin_moments_μB": {"Ru": 1.57}}, "without_it_on_the_same_k_points": {"sizes_of_spin_moments_μB": {"Ru": 1.57}}, "list_of_orders": [{"order": "the ground state's order (spins opposed in 2/3 of the Ru–Ru pairs at 5.11 Å and 1/3 at 6.14 Å)", "energy_meV_per_magnetic_atom": -19.5}, {"order": "spins opposed in 2/3 of the Ru–Ru pairs at 5.11 Å and half at 6.14 Å", "energy_meV_per_magnetic_atom": -18.3}, {"order": "spins opposed in 2/3 of the Ru–Ru pairs at 5.11 Å and 2/3 at 6.14 Å", "energy_meV_per_magnetic_atom": -17.1}, {"order": "spins opposed in none of the Ru–Ru pairs at 5.11 Å and all at 6.14 Å", "energy_meV_per_magnetic_atom": -4.4}, {"order": "parallel spins", "energy_meV_per_magnetic_atom": 0}]}, "ground_state": {"method": "r²SCAN", "program": "dft", "energy_above_hull_meV_per_atom": 0}, "notes_on_the_results": {"notes": ["By their coarse meshes of k-points, the list's energies can be several meV off.", "Spins are opposed in 2/3 of the Ru–Ru pairs at 5.11 Å and in 1/3 at 6.14 Å. The spins form (100) layers 1.5 to 3.0 Å apart, two up and two down.", "This is the lowest state found from seven collinear starts. The list's distances and energies, per Ru, are from rougher runs with fewer k-points, on the structure relaxed from parallel spins. With the two compared states relaxed and with the full k-points, this state lies 19.8 meV per Ru below parallel spins. The list leaves out further states, from −2.2 up.", "By our own fit to the orders' energies, the Ru–Ru pairs at 5.11 Å favour opposed spins, yet this order has 1/3 of them parallel. So a non-collinear order, which this search leaves out, may be lower.", "Without a U, the gap in r²SCAN of a compound with moments on an open d shell can be several times too narrow."]}}